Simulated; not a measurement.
{"formula": "BaMg2N2", "space_group": "I4/mmm", "property": "electric field gradients and quadrupole couplings", "method": {"name": "r²SCAN", "program": "dft", "known_error": "In our tests on 74 crystals, 83 quadrupole couplings of various elements lay typically 10% from the measured ones, and within 25% four times in five, though small ones can be far off."}, "notes": ["The gradients are for atoms at rest. Vzz is the tensor's principal value of largest size. A coupling is the size of eQVzz/h, for the isotope's tabulated quadrupole moment Q (Stone, IAEA, INDC(NDS)-0833, 2021).", "The remaining notes are on the crystal's structure and ground state.", "The gap in r²SCAN is typically 20 to 30% too narrow, by our tests."], "caution": "The crystal's structure or ground state is in some doubt; see the notes after the results.", "structure": {"cell": {"a": 3.701, "c": 11.538}, "sites": [["Ba", "2a", 0, 0, 0], ["Mg", "4d", 0, 0.5, 0.25], ["N", "4e", 0, 0, 0.3385]], "relaxed_in": "r²SCAN", "starting_structure": "a calculated one from the Alexandria database"}, "values": {"sites": {"Ba": {"Vzz_1e21_V_per_m2": -1.97, "asymmetry": 0.0, "isotope": "137Ba", "quadrupole_coupling_size_MHz": 11.3, "highest_NQR_line_MHz": 5.63}, "Mg": {"Vzz_1e21_V_per_m2": 1.53, "asymmetry": 0.0, "isotope": "25Mg", "quadrupole_coupling_size_MHz": 7.36, "highest_NQR_line_MHz": 2.21}, "N": {"Vzz_1e21_V_per_m2": 0.58, "asymmetry": 0.0, "Vzz_axis": "along c", "isotope": "14N", "quadrupole_coupling_size_MHz": 0.285, "highest_NQR_line_MHz": 0.214}}}, "ground_state": {"method": "r²SCAN", "program": "dft", "energy_above_hull_meV_per_atom": 59, "magnetic_order": "none"}, "notes_on_the_results": {"notes": ["By Löwdin's projections, N's p orbital along the axis of Vzz holds 1.57 electrons, and the two across it 1.60 each on average. These counts move charge from anions to cations, so they compare only between sites with like neighbours, and to about 0.03 electron. In our tests an imbalance of under 0.2 electron followed the gradient poorly.", "The remaining notes are on the crystal's structure and ground state.", "The crystal's relaxation moved far from the starting structure.", "The crystal's relaxation began in space group C2/m with 5 atoms in the primitive cell, and ended within 0.03 Å of the higher symmetry of space group I4/mmm."]}, "run_times": {"this_property": ["r²SCAN single point with electric field gradients (5 atoms, 480 k-points): 13 s on 4 vCPUs (Intel Xeon).", "r²SCAN single point (5 atoms, 480 k-points): 23 s on 4 vCPUs (Intel Xeon).", "Together these used 2.4 vCPU-minutes."]}}